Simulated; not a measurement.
{"step": "CH3CH2OH* → CH3CH2O* + H*", "face": "Rh(111)", "about": "Part of a network of reactions for the thermal atomic layer deposition of Rh on itself. The slab was cut from the crystal at rev-vdW-DF2's lattice (a = 3.811 Å), and is 6.6 Å thick, with its lowest 50% of atoms held. In rev-vdW-DF2's tests of this slab with Cl, CO and an adatom, a finer k-mesh than the energies' moved an energy of adsorption by up to 0.01 eV (0.6%), a wider cell (where the site was the same) by 0.04 eV (2.1%), and more held layers by 0.06 eV (3.0%), where the percentages are of those energies' mean size. The clean slab has no moment in rev-vdW-DF2, but r²SCAN+rVV10 has a magnetic state that is 3 meV an atom lower, which isn't used.", "method": "Plane-wave PAW DFT in our DFT code. rev-vdW-DF2 made the structures and vibrations, from starts that learned potentials proposed, and r²SCAN+rVV10, optB88-vdW and RPBE are single points on those structures. optB88-vdW is close kin to rev-vdW-DF2, so their agreement shows little, and RPBE has no dispersion, so it binds large fragments too weakly. A star marks what is adsorbed. Each fragment is alone in its cell on a clean face, where a film that grows is crowded and rough. Energies are electronic, with no zero-point energy unless they say so. The slab is Rh64, with its lowest 32 atoms held, in a cell of 1.01 nm² by 25 Å, with a dipole correction. Its k-mesh is 2×2 shifted for structures and 3×3 shifted for energies, which are extrapolated from a Gaussian smearing of 0.2 eV. Each energy had a search for lower electronic states. rev-vdW-DF2's also tested for a magnet, and the other methods have spin only where it found one. Wavenumbers are with the slab held still, so by the reduced mass the stretch of a bond to one of its atoms is too low, by up to about half where that atom is much the lighter. Reactants and products are each at their lowest found, and apart, from runs that aren't among those timed here. Free molecules and solids were relaxed in rev-vdW-DF2 too, in cells and meshes of their own, and each method has one cutoff for them and the slab. Atoms count as bonded within 1.22 times the sum of their covalent radii plus 0.1 Å, and hollows of different stacking aren't told apart.", "search": "The learned potential PET-MAD began 18 scans and 40 guesses with the bonds half made, and refined the lowest, which it also tried at 24 other places. Another learned potential climbed from 32 copies of the lowest tops. DFT tried 4 of the lowest paths, and a lower one may exist. Moves between sites and conformers are taken to be faster than the step. One calculator jumped between all these structures, which is the likely cause of any warning on its trajectory's energy.", "known_errors": ["Against 15 barriers of small molecules on Ru, Rh, Ir and NiAl, derived from measurements (three are those of functionals that match molecular beams, one of them RPBE), the mean absolute error was 0.41 eV (46% of the mean size) in rev-vdW-DF2, 0.50 (55%) in r²SCAN+rVV10, 0.35 (39%) in optB88-vdW and 0.16 (18%) in RPBE. On average rev-vdW-DF2 put the 7 from the gas 0.56 eV (77%) too low, the 5 splittings on the surface 0.29 eV (31%) too low and the 3 recombinations 0.28 eV (22%) too high. In rev-vdW-DF2, 29 differences between them of over 0.2 eV (0.87 on average) were 58% off, and 86% had the right sign. So rev-vdW-DF2 missed our pass mark (0.2 eV and 25%, with differences under 50% off and 85% right in sign). RPBE met it. Trends between faces are barely tested. No measured case had a halogen, a precursor or a large ligand, or was on Mo or a silicide.", "A random 162 steps were searched again on PET-MAD alone, about three times as hard and from another seed. In rev-vdW-DF2 its top was over 0.1 eV lower (about 14% of a typical barrier) in 24, and that much higher in 11. Only 10 of the lower ones were converged saddles that lead to the products, and those were at most 0.5 eV lower.", "As a test of the program alone, VASP made r²SCAN+rVV10 single points on the same structures for 1099 steps of smaller fragments without spin. Its barriers differed from our DFT code's by a mean 0.004 eV (0.6% of their mean size), and by at most 0.03."], "outcome": "The top is a saddle that was converged on DFT's forces, with a negative curvature along its mode. DFT relaxations from its two sides gave the structures before and after it. Those could stop at 0.05 eV/Å, so either may be a shelf and no true minimum.", "top_above_the_reactants_eV": {"rev-vdW-DF2": 0.8, "r²SCAN+rVV10": 0.84, "optB88-vdW": 0.85, "RPBE": 0.95, "range": "0.15 eV, 17% of their mean size (0.05 eV without RPBE)"}, "top_above_the_free_molecule_eV": {"rev-vdW-DF2": 0.05, "r²SCAN+rVV10": -0.1, "optB88-vdW": 0.04, "RPBE": 1.0, "range": "1.10 eV, 370% of their mean size (0.15 eV without RPBE)", "signs": "differ"}, "reaction_energy_eV": {"rev-vdW-DF2": -0.24, "r²SCAN+rVV10": -0.34, "optB88-vdW": -0.19, "RPBE": -0.02, "range": "0.32 eV, 162% of their mean size (0.15 eV without RPBE)", "signs": "too near zero to tell"}, "rates": {"about": "By transition-state theory, at kT/h over the highest in free energy of the top and the two sides, with no tunnelling, diffusion or count of equivalent paths. Where two fragments meet, a constant is per site, and is to be multiplied by both coverages. The adsorbate's atoms vibrate harmonically on a rigid slab, with imaginary modes and those under 50 cm⁻¹ raised to that, which understates the entropy of what is loosely bound.", "°C": [200, 300, 400], "forward": {"rev-vdW-DF2_zero_point_change_to_the_top_eV": -0.24, "rev-vdW-DF2_prefactor_over_the_top_at_300_°C_per_s": "3.1e+12", "log10_rate_constant_per_s": {"rev-vdW-DF2": [6.5, 7.6, 8.4], "r²SCAN+rVV10": [6.0, 7.2, 8.0], "optB88-vdW": [6.0, 7.2, 8.0], "RPBE": [4.9, 6.2, 7.2], "range": [1.6, 1.4, 1.2], "range_without_RPBE": [0.5, 0.4, 0.4]}}, "backward": {"rev-vdW-DF2_zero_point_change_to_the_top_eV": -0.12, "rev-vdW-DF2_prefactor_over_the_top_at_300_°C_per_s": "1.4e+13", "log10_rate_constant_per_s": {"rev-vdW-DF2": [3.3, 5.1, 6.3], "r²SCAN+rVV10": [1.7, 3.8, 5.2], "optB88-vdW": [3.3, 5.0, 6.3], "RPBE": [4.0, 5.6, 6.8], "range": [2.3, 1.8, 1.6], "range_without_RPBE": [1.6, 1.3, 1.1]}}, "from_the_gas": {"about": "Of an ideal gas that is trapped at every collision, and then either leaves or takes this step, on 15 sites a nm².", "collisions_per_site_and_s_at_10_Pa": [12000.0, 11000.0, 10000.0], "log10_chance_per_collision": {"rev-vdW-DF2": [-2.4, -2.5, -2.6], "r²SCAN+rVV10": [-0.8, -1.2, -1.5], "optB88-vdW": [-2.3, -2.4, -2.5], "RPBE": [-12.6, -10.9, -9.8], "range": [11.8, 9.7, 8.3], "range_without_RPBE": [1.6, 1.3, 1.1]}}}, "in_rev-vdW-DF2": {"apart": {"CH3CH2OH*": "O to 1 Rh", "CH3CH2O*": "O to 3 Rh", "H*": "H to 3 Rh"}, "along_the_path": {"before": {"eV_against_the_top_on_the_structures_mesh": -0.8, "parting_O8–H9_Å": 0.98, "bonded": "O to 1 Rh"}, "top": {"eV_against_the_top_on_the_structures_mesh": 0.0, "parting_O8–H9_Å": 1.54, "bonded": "O to 1 Rh; H to 1 Rh"}, "after": {"eV_against_the_top_on_the_structures_mesh": -0.62, "parting_O8–H9_Å": 3.31, "bonded": "O to 1 Rh; H to 3 Rh"}}, "at_the_top": {"bonds_to_the_slab_Å": {"O8–Rh(s)": [2.06], "H9–Rh(s)": [1.72]}, "own_bonds_Å": {"C1–H2": 1.11, "C1–H3": 1.1, "C1–H4": 1.1, "C1–C5": 1.51, "C5–H6": 1.11, "C5–H7": 1.13, "C5–O8": 1.42}, "bader_charge_e": -0.24, "bader_charges_e": {"C1": 0.02, "H2": -0.01, "H3": 0.01, "H4": 0.02, "C5": 0.5, "H6": 0.02, "H7": -0.02, "O8": -0.91, "H9": 0.13}, "work_function_eV": {"clean": 5.43, "with_it": 5.02}, "d_band_centre_of_the_bonded_atoms_when_clean_eV": -1.77, "largest_move_of_a_slab_atom_Å": 0.08, "wavenumbers_cm-1": "731i 37 55 119 159 204 283 377 423 519 754 853 960 1035 1064 1089 1219 1303 1340 1380 1398 1418 2562 2809 2906 2970 3022", "structure_Å": "C1 0.00 0.00 3.25; H2 0.04 0.67 2.36; H3 -0.87 0.30 3.85; H4 0.92 0.16 3.83; C5 -0.12 -1.45 2.82; H6 -0.23 -2.12 3.70; H7 -1.06 -1.59 2.21; O8 1.01 -1.89 2.09; H9 0.69 -3.19 1.32; Rh(s) 1.11 -1.45 0.08; Rh(s) -0.25 -3.83 0.04"}}, "notes": ["No barrier was sought between the gas and its adsorbed state."], "run_times": ["a search for a fragment's poses with the learned potential PET-MAD (73 atoms): 533 s on 16 vCPUs (AMD EPYC).", "a search for a step's saddles with the learned potential PET-MAD (73 atoms): 590 s on 16 vCPUs (AMD EPYC).", "rev-vdW-DF2 search for a saddle and its ends in our DFT code, with the learned potential PET-MAD choosing the steps, 2 runs (73 atoms): 765 to 1,077 s each on 16 vCPUs (AMD EPYC).", "rev-vdW-DF2 relaxation of a slab in our DFT code (64 atoms): 27 s on 16 vCPUs (AMD EPYC).", "rev-vdW-DF2 single point on a slab in our DFT code, with a search for lower electronic states, 3 runs (64 to 73 atoms): 18 to 436 s each on 16 vCPUs (AMD EPYC).", "r²SCAN+rVV10 single point on a slab in our DFT code, with a search for lower electronic states, 2 runs (64 to 73 atoms): 101 to 212 s each on 16 vCPUs (AMD EPYC).", "optB88-vdW single point on a slab in our DFT code, with a search for lower electronic states, 2 runs (64 to 73 atoms): 40 to 67 s each on 16 vCPUs (AMD EPYC).", "RPBE single point on a slab in our DFT code, with a search for lower electronic states, 2 runs (64 to 73 atoms): 29 to 57 s each on 16 vCPUs (AMD EPYC).", "searches for saddles and their ends with a learned potential, and not DFT (73 atoms): 7 s on one shared H100.", "rev-vdW-DF2 force constants of an adsorbate by finite differences in our DFT code, 2 runs (73 atoms): 481 to 727 s each on 16 vCPUs (AMD EPYC)."]}